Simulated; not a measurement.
{"formula": "Li4Lu2O5", "space_group": "Cmmm", "property": "refractive index and optical absorption", "method": {"name": "r²SCAN by independent particles, moved to HSE06's gap, without excitons, local fields, phonons or spin–orbit coupling", "program": "dft", "known_error": "In our tests on 54 crystals with direct gaps over 1.2 eV, it missed the refractive index measured below the gap by 3% on average, while Abbe numbers were about a quarter too high, and absorption near the edge was often only half the measured."}, "notes": ["r²SCAN puts lutetium's filled 4f level too high, so it may form the valence top here or mix into it, where a real crystal's doesn't.", "The remaining notes are on the crystal's structure and ground state.", "The gap in r²SCAN is typically 20 to 30% too narrow, by our tests."], "structure": {"cell": {"a": 4.383, "b": 13.327, "c": 4.383}, "sites": [["Li", "2a", 0, 0, 0], ["Li", "2c", 0.5, 0, 0.5], ["Li", "4i", 0, 0.3116, 0], ["Lu", "4j", 0, 0.1585, 0.5], ["O", "2d", 0, 0, 0.5], ["O", "4i", 0, 0.1574, 0], ["O", "4j", 0, 0.3327, 0.5]], "relaxed_in": "r²SCAN", "starting_structure": "a calculated one from the Open Quantum Materials Database"}, "values": {"refractive_index_at_long_wavelengths": 1.79, "electronic_permittivity": 3.21, "refractive_index_at_589_nm": 1.82, "refractive_index_at_589_nm_by_polarisation": {"along a": 1.82, "along b": 1.82, "along c": 1.81}, "birefringence_at_long_wavelengths": 0.006, "birefringence_at_589_nm": 0.008, "abbe_number": 42, "onset_of_direct_absorption_at_1_per_μm_eV": 4.56, "onset_above_band_gap_eV": 0.14, "onset_of_direct_absorption_at_10_per_μm_eV": 5.75, "direct_absorption_at_589_nm_per_μm": 0, "efficiency_of_an_ideal_solar_cell_0.5_μm_thick_by_direct_absorption_percent": 0.0}, "ground_state": {"method": "r²SCAN", "program": "dft", "energy_above_hull_meV_per_atom": 57, "magnetic_order": "none"}, "notes_on_the_results": {"notes": ["Every transition is moved up by 1.35 eV, which makes the least direct gap 4.42 eV, as in HSE06. That is also its band gap.", "The transition across r²SCAN's least direct gap, at Γ, is weak: its Kane energy 2|p|²/m is 0.63 eV, as a mean over polarisations (0.00 along a, 0.00 along b and 1.9 along c). The first transition at that point whose mean Kane energy is 1 eV or more lies 2.05 eV higher.", "Some polarisation reaches 1 per μm at 4.44 eV, and at 4.83 eV all of them do, a spread of 0.39 eV. By axis, it is first reached at 4.62 eV along a, 4.83 eV along b and 4.44 eV along c.", "Up to 11 eV, the mean ε₂, smoothed by 0.1 eV, has peaks of 0.69 at 5.8 eV, 3.8 at 8.2 eV and 4.2 at 10.0 eV.", "The onsets share the error of HSE06's gap. In our tests on crystals other than halides to which it gave 4 to 6 eV, HSE06 missed 14 measured band gaps by 0.4 eV on average, nearly always too narrow, and 28 edges of absorption by as much, either way."]}, "run_times": {"this_property": ["HSE06 single point with band energies (11 atoms, 36 k-points, bands at 3 k-points): 4 s on 16 vCPUs (AMD EPYC 9R45).", "r²SCAN single point with independent-particle optics (11 atoms, 160 k-points, 80-point k-mesh for the optics, 86 bands, k·p interpolation between the k-points): 38 s on 4 vCPUs (Intel Xeon).", "r²SCAN single point with independent-particle optics (11 atoms, 160 k-points, 1 k-point for the optics, 27 empty bands): 12 s on 4 vCPUs (Intel Xeon).", "Together these used 4.4 vCPU-minutes."]}}